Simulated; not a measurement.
{"formula": "Na2CrHf2S6", "space_group": "C2/m", "property": "magnetocrystalline anisotropy and orbital moments", "method": {"name": "r²SCAN with spin–orbit coupling, in the projected form, by second variation", "program": "dft", "known_error": "Our tests hardly cover such a crystal, and so don't give its error. r²SCAN has no unique form for spins that can tilt. On 60 random magnets with small cells, in the DFT code but with older PAW data and coarser k-meshes, the spin–orbit part in its multicollinear form, which we trust less, differed from the projected form's by a median of 21%, and had the other sign for 6. In the projected form, second variation came within 10% of self-consistent runs for 56 of the 58 of those that had both."}, "notes": ["With so heavy an element, second variation can be a third off a self-consistent result.", "The anisotropy is for 0 K, and includes the dipolar energy. We haven't tested the orbital moments against measurements.", "The remaining notes are on the crystal's structure and ground state.", "r²SCAN can choose the wrong magnetic order, or give one to a crystal that really has none.", "r²SCAN puts the magnetic metals Cr, Fe and Co too low in energy beside many of their compounds, so this crystal's energy above the hull may be too high."], "caution": "Some of these results are doubtful; see the notes after them.", "values": {"anisotropy_constant_MJ_per_m3": 0.043, "anisotropy_energy_meV_per_magnetic_atom": 0.063, "easy_axis": "[1 0 0.55]", "hard_axis": "[−0.44 0 1]", "direction_is_clear_of_the_known_error": null, "orbital_moments_μB": {"spins along [1 0 0.55]": {"Cr": -0.025, "Hf": -0.004}, "spins along b": {"Cr": -0.021, "Hf": -0.001}}}, "structure": {"cell": {"a": 6.323, "b": 11.081, "c": 7.015, "beta": 106.89}, "sites": [["Na", "4g", 0, 0.1627, 0], ["Cr", "2c", 0, 0, 0.5], ["Hf", "4h", 0, 0.3302, 0.5], ["S", "4i", 0.2583, 0, 0.2959], ["S", "8j", 0.2438, 0.17, 0.7168]], "relaxed_in": "r²SCAN", "starting_structure": "a calculated one from the Alexandria database"}, "ground_state": {"method": "r²SCAN", "program": "dft", "energy_above_hull_meV_per_atom": 7, "magnetic_order": "antiferromagnetic"}, "notes_on_the_results": {"notes": ["In the calculated order, spins are parallel out to 6.32 Å, and opposed in all of the Cr–Cr pairs at 6.38 Å and in all at 7.01 Å. The real crystal's pattern can be another.", "These values may be far off, even in sign, since it is an insulator whose Cr has 4 of one spin's d orbitals, and none of the other's, over 80% full.", "Spin–orbit coupling is added to the collinear state by second variation. In r²SCAN the spin moments within atomic spheres are Cr ±3.34 μB. Without spin–orbit coupling, and on a rough k-mesh, the gap is about 0.5 eV.", "The easiest direction comes out as [1 0 0.55]. Spins along b cost 0.063 meV per magnetic atom more, and along [−0.44 0 1], the hardest, 0.345. The barrier between the first two is K = 0.043 MJ/m³, to within about 0.001 from the k-points and their smearing. In our tests on insulators semilocal functionals have missed by as much as this K, so which direction is easiest is in some doubt.", "In meV per magnetic atom, the energy along b less that along [1 0 0.55] is made of +0.053 from spin–orbit coupling in second variation and +0.011 from the dipolar fields between the atoms (without a sample's shape). Half the change in each element's spin–orbit energy is Na +0.000, Cr +0.052, Hf +0.008, S −0.008. That splits what two elements cause together equally between them, and would add up to the first part if second order were exact.", "Orbital moments are means over a site's atoms, projected on orthogonalised (Löwdin) atomic orbitals, in second variation, and positive where parallel to the atom's spin.", "The dipolar part is summed over the spin density of the run without spin–orbit coupling. It leaves out each atom's field on itself, taking an atom to be all the points that lie nearest to it.", "In its projected form, r²SCAN sees the spin density only along the direction that is being tested, so a tilt of the spins away from that direction has no exchange field.", "The finest k-mesh has 288 points, with a smearing of 0.05 eV. The directions are compared by their free energies at that smearing. The PAW data and the cutoff, of 528 eV, are the defaults of the DFT code.", "The remaining notes are on the crystal's structure and ground state.", "Without a U, the gap in r²SCAN of a compound with moments on an open d shell can be several times too narrow."]}, "run_times": {"this_property": ["r²SCAN single point (22 atoms, 36 k-points, spin-polarised): 15 s on 8 vCPUs (Intel Xeon).", "NumPy and SciPy, dipolar sum over the spin density: 8 s on 8 vCPUs (Intel Xeon).", "r²SCAN single point with force-theorem magnetic anisotropy, continued from the converged state (22 atoms, 36 k-points, 288-point k-mesh for the non-self-consistent bands, spin-polarised): 3.5 min on 8 vCPUs (Intel Xeon).", "Together these used 31 vCPU-minutes."]}}